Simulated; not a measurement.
{"formula": "TlMnBr3", "space_group": "Pnma", "property": "altermagnetism and spin splitting", "method": {"name": "r²SCAN+U+rVV10 (U = 1.7 eV on Mn)", "program": "dft", "known_error": "Its classing of a given order agreed with a second analysis for all 137 antiferromagnets in our tests, and r²SCAN overstated the largest splitting by 40% in the one metal that we set against photoemission (Yang et al., arXiv:2405.12575)."}, "notes": ["These values belong to the calculated collinear order, which may well not be the real one, and another order would have others.", "The remaining notes are on the crystal's structure and ground state.", "In our tests on five chlorides and bromides, the gap in r²SCAN with a U was up to 1.5 eV too narrow.", "With spin–orbit coupling a gap in r²SCAN+U+rVV10 is usually too narrow, so it needn't be nearer the real one than the gap without.", "r²SCAN+U+rVV10 can choose the wrong magnetic order, or give one to a crystal that really has none."], "caution": "Some of these results are doubtful; see the notes after them.", "values": {"is_altermagnet": true, "largest_spin_moment_within_a_sphere_μB": 4.52, "wave_type": "d", "mean_splitting_in_the_top_1_eV_of_filled_states_eV": 0.011, "mean_splitting_in_the_bottom_1_eV_of_empty_states_eV": 0.007, "largest_splitting_in_those_filled_states_eV": 0.116, "is_clearly_below_other_sorts_of_order": false, "best_other_order_less_best_altermagnet_meV_per_magnetic_atom": 0.1}, "structure": {"cell": {"a": 9.318, "b": 3.995, "c": 15.209}, "sites": [["Tl", "4c", 0.0609, 0.25, 0.1751], ["Mn", "4c", 0.3372, 0.25, 0.9437], ["Br", "4c", 0.2182, 0.25, 0.7892], ["Br", "4c", 0.3296, 0.25, 0.5041], ["Br", "4c", 0.4752, 0.25, 0.103]], "relaxed_in": "r²SCAN+U+rVV10 (U = 1.7 eV on Mn)", "starting_structure": "a calculated one from the Open Quantum Materials Database"}, "ground_state": {"method": "r²SCAN+U+rVV10", "program": "dft", "energy_above_hull_meV_per_atom": 0, "magnetic_order": "antiferromagnetic"}, "notes_on_the_results": {"notes": ["In the calculated order, spins are parallel out to 6.93 Å, and opposed in all of the Mn–Mn pairs at 7.51 Å and in none at 7.99 Å. The real crystal's pattern can be another.", "It is an altermagnet, of d-wave type. No translation or inversion takes one spin's atoms to the other's, but a twofold screw rotation does. So the two spins' bands are split, with a sign that changes across two surfaces through Γ. Of the orders that were searched, the best that isn't an altermagnet lies within 0.5 meV per Mn of it, which is too close to rank. That compares the best order of each sort on the structure and k-points of the search's rougher runs, and so leaves out what each gains by relaxing. The two oppose about the same shares of the near pairs of spins, so a list of orders by those shares may show them as one. An order that alternates from cell to cell is no altermagnet. For each of the 7 distinct ways to double the cell, the one that is most like this order was also run, with no atom moved from this order's own relaxed structure. The lowest of those, which alternates across the (100) planes, lies within 0.5 meV per Mn of it, which is too close to rank. The energy that is given for the best other order counts the lowest of the doubled cells too.", "The splittings leave out spin–orbit coupling, and are between each band and the same band of the other spin at its k-point. A mean splitting is over a mesh of 251 k-points that is skewed to keep off the planes where symmetry allows no splitting. The largest splitting found in the top 1 eV of the filled states is 0.12 eV, between −0.82 and −0.70 eV from the valence top, at a point near k = (0.38, 0.02, 0.19). Bands are paired in order of energy, which understates a splitting where they cross. Here k is in the reciprocal axes of the conventional cell."]}, "run_times": {"this_property": ["r²SCAN+U+rVV10 single point with band energies (20 atoms, 72 k-points, bands at 125 k-points, spin-polarised): 69 s on 16 vCPUs (Intel Xeon).", "r²SCAN+U+rVV10 single point, 8 runs (spin-polarised): from 15 s (20 atoms, 48 k-points) to 46 s (40 atoms, 24 k-points) on 16 vCPUs (Intel Xeon), summing to 4.4 min.", "Together these used 88 vCPU-minutes."]}}